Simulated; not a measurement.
{"formula": "Er4(Te4O10)(SO4)4", "space_group": "P-1", "property": "band gap under pressure", "method": {"name": "r²SCAN, from cells of slightly less and more volume with the shape and atoms relaxed, at 0 K", "program": "our DFT code", "known_error": "In our tests of r²SCAN on nine mostly stiff crystals without moments, the gap's dE/d ln V was on average 1.0 eV from the measured one and its dE/dP 7 meV per GPa, though a soft crystal's error per GPa can be many times that; none of those tests used our PAW files with 4f in the core."}, "notes": ["With 4f held in the core, the band edges are those of the other electrons, and the real crystal may have a 4f level between them.", "The slopes leave out spin–orbit coupling, which can change them.", "The remaining notes are on the crystal's structure and ground state.", "Er is calculated as trivalent, with its 4f electrons held in the core, so their moment and levels are left out. Its PAW file is pslibrary's, regenerated with an added f projector that was set by agreement with VASP.", "The gap in r²SCAN is usually too narrow, but the 4f levels that are left out, above all Pr's and Tb's, can really lie inside a wide gap, and make the real one narrower still.", "The ground state's values with spin–orbit coupling are our DFT code's without it, plus the changes that VASP finds in r²SCAN, since our DFT code can't add it with our PAW files that hold 4f electrons in the core."], "values": {"gap_slope_with_pressure_meV_per_GPa": -115, "gap_slope_with_log_volume_eV": 2.72, "least_direct_gap_slope_with_log_volume_eV": 2.69, "hydrostatic_bulk_modulus_GPa": 23.5}, "structure": {"cell": {"a": 5.372, "b": 8.255, "c": 13.288, "alpha": 88.66, "beta": 87.47, "gamma": 72.76}, "sites": [["Er", "2i", 0.0953, 0.2305, 0.3794], ["Er", "2i", 0.2344, 0.2251, 0.8737], ["Te", "2i", 0.4494, 0.5731, 0.3637], ["Te", "2i", 0.4582, 0.4454, 0.1163], ["S", "2i", 0.1136, 0.0843, 0.1262], ["S", "2i", 0.269, 0.0778, 0.6212], ["O", "2i", 0.0512, 0.1888, 0.2183], ["O", "2i", 0.1303, 0.5883, 0.1325], ["O", "2i", 0.105, 0.9819, 0.893], ["O", "2i", 0.1497, 0.1657, 0.7144], ["O", "2i", 0.1532, 0.1968, 0.043], ["O", "2i", 0.1519, 0.9443, 0.5973], ["O", "2i", 0.2188, 0.2065, 0.5387], ["O", "2i", 0.2549, 0.5649, 0.577], ["O", "2i", 0.3095, 0.4023, 0.3317], ["O", "2i", 0.3551, 0.9443, 0.139], ["O", "2i", 0.3905, 0.4061, 0.9621], ["O", "2i", 0.4091, 0.4189, 0.7728], ["O", "2i", 0.4478, 0.9941, 0.3679]], "relaxed_in": "r²SCAN", "starting_structure": "a measured one from the Crystallography Open Database"}, "ground_state": {"method": "r²SCAN", "program": "our DFT code", "energy_above_hull_meV_per_atom": 0, "band_gap_eV": 4.25, "band_gap_with_spin_orbit_eV": 4.22, "magnetic_order_without_4f_moments": "none"}, "notes_on_the_results": {"notes": ["With 2% less and more volume (steps of 0.02 in ln V), and the shape and atoms relaxed, the pressure changes by +0.53 and −0.41 GPa, which is a bulk modulus of 23.5 GPa. Each 1% of volume changes a by 0.41%, b by 0.12% and c by 0.40%, and the angles too.", "The r²SCAN gap changes by −51 meV when squeezed and by +58 meV when stretched, so dE/d ln V is 2.72 eV and dE/dP is −115.4 meV per GPa.", "The least direct gap changes by −52 meV when squeezed and by +55 meV when stretched, so its dE/d ln V is 2.69 eV and its dE/dP is −114.1 meV per GPa."]}, "run_times": {"this_property": ["Our DFT code, r²SCAN relaxation in a fixed cell, 11 runs (38 atoms, 84 k-points): from 72 s (6 steps) to 4.9 min (8 steps) on 16 vCPUs, summing to 23 min.", "Our DFT code, r²SCAN single point with band energies, 3 runs (38 atoms, 24 k-points, bands at 59 k-points): 19 to 27 s each on 16 vCPUs (AMD EPYC), summing to 69 s.", "Together these used 6.5 vCPU-hours."]}}